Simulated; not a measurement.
{"formula": "Pd4GaSn", "space_group": "Pnma", "property": "orbital make-up of the electronic states", "method": {"name": "r²SCAN, with Löwdin's projections of the states", "program": "our DFT code", "known_error": "In our tests on 61 crystals, our DFT code and VASP agreed within 0.05 eV on a centre and 1 point on a share nine times in ten, but another choice of orbitals often changes a share by 10 to 60% of itself, and typically moves a centre by 0.1 eV, or by 0.3 for an early metal's d and 0.7 for a metal's p."}, "notes": ["Our DFT code projects the states on free atoms' orbitals, made orthogonal by Löwdin's method, and our own script averages over energy, so counts and shares are approximate.", "A shell's centre is the mean energy of the middle 80% of its filled states, over all its element's atoms, and its marks are the means around their 10% and 90% points. Its count includes its share of the bonds, so a formally empty shell has one too.", "Energies are from the Fermi level, and states are counted down to −12 eV, or −17 for Ga 4s, Ga 4p, Sn 5s and Sn 5p. A shell may have gaps between its marks, so its centre is a mean and needn't be a level. Weight in a distant band can pull a mark far out, and the centre too.", "Densities of states are of both spins, and are converged to about 5%, except beside narrow peaks and in dips. Those at the Fermi level are averaged over about 0.1 eV, so beside a steep edge they take in its tail.", "The rest of the states lies in shells that aren't named, such as most elements' outer s, or in no orbital, as between the atoms. Most metals' empty p shells aren't projected on, so their neighbours' counts and shares take in part of that weight.", "These states are calculated without spin–orbit coupling, which would split Sn 5p."], "values": {"filled_shells": {"Pd 4d": {"electrons_per_atom": 9.4, "centre_eV": -2.91, "lower_mark_eV": -4.7, "upper_mark_eV": -1.4}, "Ga 4s": {"electrons_per_atom": 1.2, "centre_eV": -7.03, "lower_mark_eV": -8.4, "upper_mark_eV": -1.5}, "Ga 4p": {"electrons_per_atom": 2.1, "centre_eV": -3.66, "lower_mark_eV": -6.0, "upper_mark_eV": -0.7}, "Sn 5s": {"electrons_per_atom": 1.3, "centre_eV": -8.01, "lower_mark_eV": -9.7, "upper_mark_eV": -2.1}, "Sn 5p": {"electrons_per_atom": 2.5, "centre_eV": -3.74, "lower_mark_eV": -6.0, "upper_mark_eV": -0.6}}, "states_at_the_fermi_level_per_eV_per_atom": 0.33, "mean_states_per_eV_per_atom_in_ranges_from_the_fermi_level": {"−1.5 to 0 eV": 0.6, "−0.3 to 0 eV": 0.37, "0 to 0.3 eV": 0.31, "0 to 1.5 eV": 0.21}, "shares_at_the_fermi_level_percent": {"Pd 4d": 42, "Sn 5p": 19, "Ga 4p": 17, "Ga 4s": 5, "Sn 5s": 5, "the rest": 11}, "states_at_the_fermi_level_per_eV_per_atom_of_its_element": {"Pd 4d": 0.21, "Ga 4s": 0.098, "Ga 4p": 0.34, "Sn 5s": 0.095, "Sn 5p": 0.38}}, "structure": {"cell": {"a": 6.978, "b": 3.441, "c": 16.032}, "sites": [["Pd", "4c", 0.0091, 0.25, 0.0673], ["Pd", "4c", 0.0512, 0.25, 0.7927], ["Pd", "4c", 0.1286, 0.25, 0.5537], ["Pd", "4c", 0.1302, 0.25, 0.3437], ["Ga", "4c", 0.2544, 0.25, 0.9454], ["Sn", "4c", 0.2609, 0.25, 0.1869]], "relaxed_in": "r²SCAN", "starting_structure": "a calculated one from the Alexandria database"}, "ground_state": {"method": "r²SCAN", "program": "our DFT code", "energy_above_hull_meV_per_atom": 20, "magnetic_order": "none"}, "notes_on_the_results": {"notes": ["Within 1.5 eV of the Fermi level the density of states, per eV and atom and averaged over about 0.1 eV, is highest (1.54) at the lower end of that range. Within 1.5 eV of the Fermi level it is lowest (0.14) at +1.20 eV."]}, "run_times": {"this_property": ["Our DFT code, r²SCAN single point with density of states (24 atoms, 150 k-points, 760-point k-mesh for the density of states): 5.5 min on 16 vCPUs (Intel Xeon)."]}}